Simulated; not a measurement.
{"formula": "Zr3Rh2Ir", "space_group": "Cmmm", "property": "electric field gradients and quadrupole couplings", "method": {"name": "r²SCAN", "program": "dft", "known_error": "These runs use's own PAW data, which differ from the ground state's."}, "notes": ["The gradients are for atoms at rest. Vzz is the tensor's principal value of largest size. A coupling is the size of eQVzz/h, for the isotope's tabulated quadrupole moment Q (Stone, IAEA, INDC(NDS)-0833, 2021). A site's number counts its element's sites in the structure's order.", "Spin–orbit coupling is left out, which can move the gradients at and beside Ir. In our tests it moved some heavy elements' by next to nothing, and Bi's in Bi₂Se₃ by over half."], "caution": "Some of these results are doubtful; see the notes after them.", "values": {"sites": {"Zr1": {"Vzz_1e21_V_per_m2": 2.92, "asymmetry": 0.54, "isotope": "91Zr", "quadrupole_coupling_size_MHz": 12.4, "highest_NQR_line_MHz": 3.54}, "Zr2": {"Vzz_1e21_V_per_m2": 1.69, "asymmetry": 0.15, "isotope": "91Zr", "quadrupole_coupling_size_MHz": 7.19, "highest_NQR_line_MHz": 2.15}, "Rh": {"Vzz_1e21_V_per_m2": 1.18, "asymmetry": 0.3}, "Ir": {"Vzz_1e21_V_per_m2": -1.2, "asymmetry": 0.8, "Vzz_axis": "along a", "isotope": "191Ir", "quadrupole_coupling_size_MHz": 23.7, "highest_NQR_line_MHz": 13.1}}}, "structure": {"cell": {"a": 4.613, "b": 13.868, "c": 3.325}, "sites": [["Zr", "2a", 0, 0, 0], ["Zr", "4i", 0, 0.3344, 0], ["Rh", "4j", 0, 0.1696, 0.5], ["Ir", "2c", 0.5, 0, 0.5]], "relaxed_in": "r²SCAN", "starting_structure": "a calculated one from the Alexandria database"}, "ground_state": {"method": "r²SCAN", "program": "dft", "energy_above_hull_meV_per_atom": 95, "magnetic_order": "none"}, "notes_on_the_results": {"notes": ["At Ir, a coarser mesh of k-points changes the gradient by 20%.", "By Löwdin's projections in the DFT code, Ir's d orbitals hold 8.03 electrons, and dxy + dx²−y² − (dxz + dyz)/2 − dz² is +0.02, with z along the axis of Vzz. These counts move charge from anions to cations, so they compare only between sites with like neighbours, and to about 0.03 electron. A positive imbalance makes Vzz more positive, but uneven p orbitals, which aren't counted, often outweigh it.", "The gradient at Ir is less sure than the known error says.", "At Zr1, Zr2 and Rh, a coarser mesh of k-points may change the gradient by up to a quarter, or by 0.04 × 10²¹ V/m² where it is small.", "Where the asymmetry is near 1, Vzz's sign and axis say little."]}, "run_times": {"this_property": ["r²SCAN single point with electric field gradients (6 atoms, 3,900 k-points): 51 s on 4 vCPUs (Intel Xeon).", "r²SCAN single point with electric field gradients on a coarser k-mesh as a check (6 atoms, 1,800 k-points): 28 s on 4 vCPUs (Intel Xeon).", "r²SCAN single point (6 atoms, 864 k-points): 17 s on 4 vCPUs (AMD EPYC).", "Together these used 6.4 vCPU-minutes."]}}